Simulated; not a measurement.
{"formula": "LuYO3", "space_group": "Pnma", "property": "dielectric response", "method": {"name": "r²SCAN perturbation theory, at 0 K", "program": "dft", "known_error": "In our tests against measurements, in r²SCAN, electronic permittivities of main-group and closed-shell compounds were typically 4% too high (65 crystals)."}, "notes": ["The indices and the reflectance, at normal incidence, hold well below the gap and above the vibrations, and the polarisability is by Clausius and Mossotti's relation. A single permittivity is a mean over directions, and the single index and the reflectance follow from the mean electronic permittivity. The principal indices are listed lowest first, and the birefringence is their spread.", "Tensors have x along a and y in the plane of a and b, and a Born tensor is that of the atom at its site's listed position, with a row for each direction of the field. An element's sites are numbered in the structure's order.", "The listed frequencies are harmonic, at Γ and transverse, with each degenerate set given once, and a negative one is imaginary. Stability away from Γ wasn't calculated.", "The remaining notes are on the crystal's structure and ground state.", "The gap in r²SCAN is typically 20 to 30% too narrow, by our tests."], "caution": "The crystal's structure or ground state is in some doubt; see the notes after the results.", "structure": {"cell": {"a": 5.854, "b": 8.254, "c": 5.576}, "sites": [["Lu", "4a", 0, 0, 0], ["Y", "4c", 0.0571, 0.25, 0.4789], ["O", "4c", 0.4251, 0.25, 0.6464], ["O", "8d", 0.1904, 0.578, 0.6867]], "relaxed_in": "r²SCAN", "starting_structure": "a calculated one from the Alexandria database"}, "values": {"static_permittivity": null, "electronic_permittivity": 4.13, "ionic_permittivity": null, "refractive_index": 2.03, "principal_refractive_indices": [1.998, 2.048, 2.054], "birefringence": 0.056, "reflectance_below_the_gap": 0.116, "electronic_polarisability_Å3_per_formula_unit": 8.22, "static_permittivity_tensor": null, "electronic_permittivity_tensor": [[4.2, 0, 0], [0, 3.99, 0], [0, 0, 4.22]], "born_charges_e": [{"site": "Lu", "mean": 3.79, "tensor": [[3.86, -0.08, 0.16], [-0.1, 3.68, 0.16], [0.12, 0.2, 3.84]]}, {"site": "Y", "mean": 3.79, "tensor": [[4.0, 0, 0.15], [0, 3.39, 0], [0.25, 0, 3.98]]}, {"site": "O1", "mean": -2.53, "tensor": [[-2.21, 0, -0.45], [0, -2.72, 0], [-0.45, 0, -2.67]]}, {"site": "O2", "mean": -2.52, "tensor": [[-2.83, 0.27, 0.31], [0.29, -2.17, 0.13], [0.29, 0.09, -2.58]]}], "infrared_active_frequencies_cm-1": [-60, 70, 98, 111, 138, 148, 148, 157, 162, 210, 213, 216, 261, 274, 289, 340, 353, 396, 400, 429, 460, 483, 494, 518, 544], "permittivity_that_each_adds": null, "other_optical_frequencies_cm-1": [45, 89, 100, 105, 120, 139, 147, 149, 150, 183, 204, 266, 287, 301, 304, 352, 354, 388, 391, 427, 434, 456, 461, 476, 503, 523, 538, 540, 578, 647, 657], "highest_polar_longitudinal_frequency_cm-1": 657}, "ground_state": {"method": "r²SCAN", "program": "dft", "energy_above_hull_meV_per_atom": 74, "magnetic_order": "none"}, "notes_on_the_results": {"notes": ["The static permittivity is too unsure to count as a result. A vibration at Γ is imaginary, at 60i cm⁻¹, so in r²SCAN the crystal would distort, unless zero-point motion or heat holds it. The ions' response holds only at a minimum. Moving the atoms along the vibration at 60i cm⁻¹ would lower the space group to Pna2_1. From the electrons and the real vibrations alone, the static permittivity would be 24.8 along a, 14.1 along b and 26.0 along c, with a mean of 21.6. That leaves out a polar vibration that came out imaginary or at zero, so a real crystal's value may be far higher for a field along that vibration's dipole.", "The lowest optical vibration's kinetic energy is 73% O, 15% Y and 12% Lu, and the highest one's 100% O.", "By site, the lowest vibration's kinetic energy is 71% O2, 15% Y and 12% Lu.", "The structure's symmetry forbids piezoelectricity.", "The remaining notes are on the crystal's structure and ground state.", "Another structure of this formula, one built by analogy with a form of TmYO₃, in space group C2, lies 72 meV per atom below the crystal."]}, "run_times": {"this_property": ["r²SCAN DFPT Γ-point phonons, permittivity and Born charges with their ground state (20 atoms, 36 k-points, further k-points of its own for the field's response): 80 s on 16 vCPUs (Intel Xeon)."]}}